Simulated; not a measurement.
{"formula": "Ni5PdPt6", "space_group": "Immm", "property": "band gap", "method": {"name": "HSE06, without phonons or spin–orbit coupling", "program": "dft", "known_error": "In our tests HSE06 closed several narrow gaps, of up to 0.3 eV, and an optical one of 0.75 eV. A zero can also be false where the real crystal has a lower symmetry."}, "notes": ["The remaining notes are on the crystal's structure and ground state.", "r²SCAN can give a metal moments that are too large, or that the real one lacks, and can choose the wrong order."], "values": {"band_gap_eV": 0.0}, "structure": {"cell": {"a": 3.844, "b": 7.316, "c": 11.501}, "sites": [["Ni", "2a", 0, 0, 0], ["Ni", "4i", 0, 0, 0.3362], ["Ni", "4j", 0.5, 0, 0.1731], ["Pd", "2d", 0.5, 0, 0.5], ["Pt", "4h", 0, 0.2661, 0.5], ["Pt", "8l", 0, 0.2406, 0.1686]], "relaxed_in": "r²SCAN", "starting_structure": "a calculated one from the Alexandria database"}, "ground_state": {"method": "r²SCAN", "program": "dft", "energy_above_hull_meV_per_atom": 17, "band_gap_eV": 0.0, "band_gap_with_spin_orbit_eV": 0.0, "magnetic_order": "ferromagnetic"}, "notes_on_the_results": {"notes": ["Neither spin has a gap at the Fermi level in HSE06."]}, "run_times": {"this_property": ["HSE06 single point with band energies (12 atoms, 128 k-points, bands at 11 k-points, spin-polarised): 7.3 min on 16 vCPUs (AMD EPYC).", "HSE06 single point (12 atoms, 128 k-points, spin-polarised): 3.9 min on 16 vCPUs (AMD EPYC).", "Together these used 3.0 vCPU-hours."]}}